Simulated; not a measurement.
{"formula": "NiPTe", "space_group": "Pmn2_1", "property": "optical response and colour of a metal", "method": {"name": "r²SCAN", "program": "dft", "known_error": "In our tests on 21 metals, its reflectance near 633 nm missed the measured one by 4 percentage points in the median, but by 19 to 28 in copper, TiN and AuAl₂, and in an earlier test by 38 in VN."}, "notes": ["The spectrum is that of independent particles, without local fields or spin–orbit coupling. The free electrons' damping isn't calculated, but taken as 0.1 eV. The transitions between bands are smeared by 0.1 eV, and their lifetimes, which would smooth peaks and dips, are left out.", "A reflectance is a flat surface's at normal incidence, and the colour is that of its mirror reflection in daylight. They and ε are means over polarisations. The film is free-standing and has that mean ε, and the sunlight is AM1.5G. The sphere is far smaller than the wavelength, and a value for a range is a mean over photon energy.", "The lowest plasmon is taken as the first energy at which ε₁ rises through zero with an ε₂ under 2, or under 5 if that zero is sharp. The strongest peak of energy loss can lie far higher. Over 8 eV ε₁ often grazes zero, so the plasmon can be many eV wide, and another zero could have counted. Its energy hasn't been tested against measurement."], "values": {"unscreened_plasma_energy_of_free_electrons_eV": 4.51, "least_unscreened_plasma_energy_over_polarisations_eV": 4.22, "polarisation_of_plasmon_and_onset": "none, as they are those of the mean ε", "lowest_plasmon_eV": 19.57, "interband_onset_eV": null, "reflectance_percent": {"450 nm": 55, "550 nm": 54, "633 nm": 56, "650 nm": 55}, "permittivity_at_633_nm": {"ε1": 3.8, "ε2": 26}, "interband_ε2": {"0.5 eV": 42, "0.75 eV": 27, "1 eV": 27, "1.25 eV": 22, "1.5 eV": 24, "2 eV": 25, "3 eV": 17, "5 eV": 8.0}, "colour_CIELAB": {"L*": 79, "a*": 1, "b*": 0, "C*": 1}, "sunlight_absorbed_by_an_opaque_piece_percent": 43, "daylight_through_a_10_nm_film_percent": 20, "width_of_hyperbolic_range_eV": 0.0, "absorption_of_a_small_sphere_in_water_um2_per_um3": {"400 to 700 nm": 12, "700 to 1350 nm": 5.3}, "mean_interband_ε2_from_800_to_2500_nm": 26}, "structure": {"cell": {"a": 3.722, "b": 4.914, "c": 5.922}, "sites": [["P", "2a", 0, 0.0312, 0], ["Ni", "2a", 0, 0.2045, 0.3628], ["Te", "2a", 0, 0.454, 0.7423]], "relaxed_in": "r²SCAN", "starting_structure": "a guess, made by putting other elements into a known structure and scaling its cell"}, "ground_state": {"method": "r²SCAN", "program": "dft", "energy_above_hull_meV_per_atom": 161, "magnetic_order": "none"}, "notes_on_the_results": {"notes": ["The free electrons' plasma energy is 4.51 eV (4.2 along a, 4.7 along b and 4.6 along c). The mean ε₁ first rises through zero at 1.18 eV, but with an ε₂ of 25 that is too damped to count as a plasmon. The lowest zero that is sharp, or has little loss, is the plasmon at 19.57 eV.", "The mean ε₂ of the transitions between bands is already over 1 at 0.3 eV, the lowest energy that is looked at, so no onset is given. A clear window, in which it stays under 1 just above the plasmon, is looked for only where the plasmon lies under 5 eV.", "At 633 nm, depending on the polarisation, it reflects 57% along a, 57% along b and 53% along c, a contrast of 4 points.", "The absorption of a small sphere of it in water has no strong, clear peak between 0.5 and 5 eV, but rises to 64 μm² per μm³ by 5 eV. The sphere's plasmon needs ε₁ near −3.5 and a small ε₂.", "From 5.44 eV to 6.61 eV, ε₁ is negative for one polarisation and positive for another, and that is the widest of several such stretches. But to count as hyperbolic it has to be larger in size than ε₂ in both, and no such range is 0.05 eV wide. Within that stretch it comes nearest at 6.28 eV, where ε is 1.9 + 6.0i along a, −4.1 + 5.4i along b and −0.01 + 5.1i along c."]}, "run_times": {"this_property": ["r²SCAN single point with independent-particle optics (6 atoms, 588 k-points, 294-point k-mesh for the optics, 83 bands, k·p interpolation between the k-points): 67 s on 4 vCPUs (AMD EPYC)."]}}